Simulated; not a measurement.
{"formula": "C3N", "space_group": "Cmmm", "property": "relaxed structure and formation energy", "method": {"name": "r²SCAN+rVV10", "program": "dft", "known_error": "On layered crystals in our tests, it missed measured formation enthalpies by 0.08 eV per atom and volumes by 1.9% on average. Its competing phases and elements may have used one too. Put on one zero, their energies agreed within 0.13 meV per atom in nine of ten, but about one magnetic run in fifty ended in another state."}, "notes": ["The hull is built from a list of measured and predicted phases of these elements, in the same method. Most of those were relaxed by a learned potential and then loosely by DFT, which in a few left the potential's cell as it was.", "A label such as C1 counts that element's sites, in the structure's order.", "The formation energy is relative to graphite and N₂ molecules.", "Our list of phases has no other structure of this formula, so none was compared."], "caution": "Some of these results are doubtful; see the notes after them.", "structure": {"cell": {"a": 4.252, "b": 7.363, "c": 6.331}, "sites": [["C", "4g", 0.1667, 0, 0], ["C", "8p", 0.1667, 0.3334, 0], ["N", "4j", 0, 0.4256, 0.5]], "relaxed_in": "r²SCAN+rVV10", "before_relaxation": {"source": "a calculated one from the Open Quantum Materials Database", "space_group": "Cmmm", "cell": {"a": 4.262, "b": 7.368, "c": 6.268}, "sites": [["C", "4g", 0.1668, 0, 0], ["C", "8p", 0.1666, 0.3334, 0], ["N", "4j", 0, 0.4241, 0.5]]}}, "values": {"formation_energy_eV_per_atom": 0.007, "energy_above_hull_meV_per_atom": 18, "cohesive_energy_eV_per_atom": 6.97, "band_gap_eV": 0.0, "states_at_fermi_level_per_eV_per_atom": 0.003, "unenhanced_sommerfeld_coefficient_mJ_per_K2_per_mol_of_atoms": 0.008, "density_g_per_cm3": 1.68, "volume_Å3_per_atom": 12.39, "magnetic_order": "none", "dimensions_of_bonding": 2, "is_polar": false, "nearest_neighbours_Å": {"N–N": 1.09, "C–C": 1.42}, "neighbours": {"C1": "3 C at 1.42 Å", "C2": "3 C at 1.42 Å", "N": "1 N at 1.09 Å"}, "lowest_mixture_of_other_formulas": [{"formula": "C", "share_of_atoms": 0.75}, {"formula": "N2", "space_group": "P4_2/mnm", "share_of_atoms": 0.25, "formation_energy_eV_per_atom": -0.047, "structure_is_from": "the Materials Project"}], "energy_above_that_mixture_meV_per_atom": 18}, "notes_on_the_results": {"notes": ["DFT reaches this structure both by itself and after a learned potential has taken the relaxation's first steps. No distortion of lower symmetry was looked for, except any that an order of spins or orbitals brings, so the crystal may be unstable against one.", "The states at the Fermi level are averaged over about 0.1 eV. The mesh of k-points doesn't resolve so few, so they and the Sommerfeld coefficient are only rough.", "The strongest bonds, judged by their lengths, form layers and separate N₂ groups, and the shortest contact between those is C–N at 3.31 Å.", "No moments survive from a start with parallel spins.", "Any gap is under 0.05 eV, as the valence and conduction bands touch or nearly do.", "Its bands, in r²SCAN+rVV10, touch or overlap only slightly, and that functional can close a real gap."]}, "run_times": {"relaxation_and_ground_state": ["The learned potential PET-MAD, first guess at the structure, which DFT may not use (8 atoms): 16 s on 4 vCPUs (AMD EPYC).", "r²SCAN+rVV10 single point, 4 runs (8 atoms): from 4 s (320 k-points, light settings) to 7 s (108 k-points, spin-polarised) on 4 vCPUs (AMD EPYC), summing to 22 s.", "r²SCAN+rVV10 relaxation, 3 runs (8 atoms): from 6 s (360 k-points, 5 steps) to 10 s (1,008 k-points, 5 steps) on 16 vCPUs (AMD EPYC), summing to 25 s.", "r²SCAN+rVV10 relaxation, 2 runs (8 atoms, 180 k-points): 6 s (5 steps) and 8 s (7 steps) on 4 vCPUs (AMD EPYC).", "r²SCAN+rVV10 single point with band energies, 2 runs (8 atoms, 500 k-points): 6 s (bands at 381 k-points) and 8 s (bands at 1,164 k-points) on 16 vCPUs (AMD EPYC).", "r²SCAN+rVV10 single point with band energies, 2 runs (8 atoms, 500 k-points): 7 s (bands at 11 k-points) and 7 s (bands at 6 k-points) on 4 vCPUs (AMD EPYC).", "Together these used 15 vCPU-minutes."]}}